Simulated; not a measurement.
{"formula": "Cu2CdSiTe2S2", "space_group": "C2", "property": "electronic permittivity and Born charges", "method": {"name": "HSE06 perturbation theory, with the ions held, on the structure from r²SCAN", "program": "dft", "known_error": "In our tests of HSE06 on 19 crystals without moments, the electronic permittivity was typically 2% from the measured one, and at worst 35% too low."}, "notes": ["Those differ slightly, which adds to the error of any difference between the runs, and can by itself fail a check.", "The indices and the reflectance, at normal incidence, hold well below the gap and above the vibrations, and the polarisability is by Clausius and Mossotti's relation. A single permittivity is a mean over directions, and the single index and the reflectance follow from the mean electronic permittivity. The principal indices are listed lowest first, and the birefringence is their spread.", "Tensors have x along a and y in the plane of a and b, and a Born tensor is that of the atom at its site's listed position, with a row for each direction of the field.", "The structure's stability wasn't tested in HSE06.", "The values leave out spin–orbit coupling.", "The remaining notes are on the crystal's structure and ground state.", "r²SCAN puts Cu's and Ag's filled d levels too high, so such a compound's gap is typically 0.6 to 1.1 eV too narrow, and can close."], "caution": "Some of these results are doubtful; see the notes after them.", "structure": {"cell": {"a": 12.281, "b": 5.805, "c": 5.792, "beta": 115.89}, "sites": [["Cu", "4c", 0.25, 0, 0.3014], ["Cd", "2a", 0, 0.4802, 0], ["Si", "2b", 0, 0.0436, 0.5], ["Te", "4c", 0.1387, 0.7884, 0.8628], ["S", "4c", 0.126, 0.2372, 0.4034]], "relaxed_in": "r²SCAN", "starting_structure": "a calculated one from the Open Quantum Materials Database"}, "values": {"electronic_permittivity": 7.65, "refractive_index": 2.77, "principal_refractive_indices": [2.715, 2.772, 2.81], "birefringence": 0.095, "reflectance_below_the_gap": 0.22, "electronic_polarisability_Å3_per_formula_unit": 30.6, "electronic_permittivity_tensor": [[7.56, 0, 0.25], [0, 7.69, 0], [0.25, 0, 7.7]], "born_charges_e": [{"site": "Cu", "mean": 0.86, "tensor": [[0.8, 0.12, 0.01], [-0.02, 0.87, 0.05], [-0.05, -0.04, 0.92]]}, {"site": "Cd", "mean": 2.4, "tensor": [[2.14, 0, -0.33], [0, 2.68, 0], [-0.29, 0, 2.39]]}, {"site": "Si", "mean": 2.65, "tensor": [[2.76, 0, 0.19], [0, 2.53, 0], [0.01, 0, 2.64]]}, {"site": "Te", "mean": -1.29, "tensor": [[-1.13, -0.39, 0.02], [-0.35, -1.28, 0.37], [0.08, 0.31, -1.46]]}, {"site": "S", "mean": -2.1, "tensor": [[-2.11, -0.54, 0.03], [-0.63, -2.2, 0.61], [0.11, 0.45, -1.98]]}]}, "ground_state": {"method": "r²SCAN", "program": "dft", "energy_above_hull_meV_per_atom": 58, "magnetic_order": "none"}, "notes_on_the_results": {"notes": ["The field's k-mesh was a little too coarse. So HSE06's response is corrected by two thirds of the change that r²SCAN shows from that mesh to a converged one, since HSE06's electronic permittivity changed by about that share in our tests. Uncorrected, the mean electronic permittivity is 7.57.", "Where the gap without exact exchange is narrow or closed, as it is here, HSE06's electronic permittivity can be far off."]}, "run_times": {"this_property": ["HSE06 single point (8 atoms, 50 k-points): 23 s on 16 vCPUs (AMD EPYC).", "HSE06 DFPT permittivity and Born charges with their ground state (8 atoms, 50 k-points): 20 min on 16 vCPUs (AMD EPYC).", "HSE06 DFPT permittivity and Born charges with their ground state (8 atoms, 192 k-points): 38 min on 32 vCPUs (AMD EPYC).", "r²SCAN DFPT permittivity and Born charges with their ground state, 2 runs (8 atoms): 71 s (50 k-points) and 4.6 min (192 k-points) on 16 vCPUs (AMD EPYC).", "r²SCAN DFPT permittivity and Born charges with their ground state (8 atoms, 135 k-points, 476-point k-mesh for the density and further k-points of its own for the field's response): 1.8 min on 16 vCPUs (AMD EPYC).", "Together these used 28 vCPU-hours."]}}